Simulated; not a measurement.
{"formula": "NiBO3", "space_group": "R-3c", "property": "relaxed structure and formation energy", "method": {"name": "r²SCAN+U (U = 2.4 eV on Ni)", "program": "dft", "known_error": "On oxides and halides with a U in our tests, it missed measured formation enthalpies by 0.03 eV per atom and volumes by 1% on average. Its competing phases and elements may have used any of our builds. Put on one zero, their energies agreed within 0.13 meV per atom in nine of ten, but about one magnetic run in fifty ended in another state."}, "notes": ["A learned potential took the relaxation's first steps, and DFT finished it. No distortion of lower symmetry was looked for, except any that an order of spins or orbitals brings, so the crystal may be unstable against one.", "The hull is built from a list of measured and predicted phases of these elements, in the same method. Most of those were relaxed by a learned potential and then loosely by DFT, which in a few left the potential's cell as it was.", "The energies of the metals with a U, and of O₂, F₂ and Cl₂, each have a shift that is fitted to measured formation enthalpies.", "The states at the Fermi level are averaged over about 0.1 eV.", "The formation energy is relative to Ni's fitted energy, α-rhombohedral B and O₂'s fitted energy.", "Our list of phases has no other structure of this formula, so none was compared.", "r²SCAN+U can choose the wrong magnetic order, or give one to a crystal that really has none."], "caution": "Some of these results are doubtful; see the notes after them.", "structure": {"cell": {"a": 4.531, "c": 14.175}, "sites": [["Ni", "6b", 0, 0, 0], ["B", "6a", 0, 0, 0.25], ["O", "18e", 0.3028, 0, 0.25]], "relaxed_in": "r²SCAN+U (U = 2.4 eV on Ni)", "before_relaxation": {"source": "a calculated one from the Open Quantum Materials Database", "space_group": "R-3c", "cell": {"a": 4.586, "c": 14.209}, "sites": [["Ni", "6b", 0, 0, 0], ["B", "6a", 0, 0, 0.25], ["O", "18e", 0.2997, 0, 0.25]]}}, "values": {"formation_energy_eV_per_atom": -1.765, "energy_above_hull_meV_per_atom": 80, "band_gap_eV": 0.0, "states_at_fermi_level_per_eV_per_atom": 0.2, "unenhanced_sommerfeld_coefficient_mJ_per_K2_per_mol_of_atoms": 0.47, "density_g_per_cm3": 4.64, "volume_Å3_per_atom": 8.4, "magnetic_order": "ferromagnetic", "kind_of_order_is_decided_in_this_method": true, "net_moment_μB_per_formula_unit": 1.0, "dimensions_of_bonding": 3, "is_polar": false, "nearest_neighbours_Å": {"B–O": 1.37, "Ni–O": 1.98}, "neighbours": {"Ni": "6 O at 1.98 Å [NiO₆ octahedron]", "B": "3 O at 1.37 Å", "O": "1 B at 1.37 Å and 2 Ni at 1.98 Å"}, "shortest_distances_of_other_pairs_Å": {"Ni–Ni": 3.53}, "lowest_mixture_of_other_formulas": [{"formula": "Ni3O2(BO3)", "space_group": "Pbam", "share_of_atoms": 0.491, "formation_energy_eV_per_atom": -1.609, "structure_is_from": "the Materials Project"}, {"formula": "NiB4O7", "space_group": "P6_522", "share_of_atoms": 0.436, "formation_energy_eV_per_atom": -2.418, "structure_is_from": "OQMD"}, {"formula": "O2", "share_of_atoms": 0.073}], "energy_above_that_mixture_meV_per_atom": 80}, "notes_on_the_results": {"notes": ["In a separate calculation of its elastic constants at 0 K, a strain lowered the structure's energy, so it came out mechanically unstable. These values are for it undistorted.", "Through its 6 O, Ni shares corners with 6 Ni (Ni–O–Ni 126°) and 6 B. Through its 3 O, B shares corners with 6 Ni.", "The relaxed crystal is itself among the listed phases, one built by analogy with a form of FeBO₃.", "Occupations of the d shells' natural orbitals, out of 1 for each spin, with U = 2.4 eV on Ni: Ni, majority 1.00 × 2, 0.99, 0.86 × 2 and minority 1.00 × 3, 0.21 × 2.", "The electrons with a U may settle in several states, and this is the lowest that a search found in this cell.", "It has no gap, as the valence and conduction bands overlap, by at least 0.27 eV.", "The crystal comes out as a metal with its U, which suits insulators: a U favours moments, and an order of charges or orbitals that would open a gap can be missed."]}, "run_times": {"relaxation_and_ground_state": ["The learned potential PET-OMat, first guess at the structure, which DFT may not use (10 atoms): 7 s on 4 vCPUs (Intel Xeon).", "r²SCAN+U single point, 15 runs: from 6 s (10 atoms, 432 k-points, light settings) to 17 s (20 atoms, 60 k-points, spin-polarised) on 4 vCPUs (AMD EPYC), summing to 2.5 min.", "r²SCAN+U single point, 10 runs (spin-polarised): from 10 s (20 atoms, 200 k-points, light settings) to 75 s (40 atoms, 400 k-points) on 16 vCPUs (AMD EPYC), summing to 3.9 min.", "r²SCAN+U search for the lowest filling of the orbitals, 3 runs (spin-polarised, light settings): from 4 s (10 atoms, 36 k-points) to 15 s (20 atoms, 18 k-points) on 4 vCPUs (AMD EPYC), summing to 24 s.", "r²SCAN+U relaxation, 4 runs (spin-polarised): from 15 s (10 atoms, 448 k-points, 7 steps) to 2.0 min (40 atoms, 112 k-points, 11 steps) on 16 vCPUs (AMD EPYC), summing to 3.4 min.", "r²SCAN+U single point with band energies, 6 runs (10 atoms, 1,600 k-points, spin-polarised): from 12 s (bands at 292 k-points) to 24 s (bands at 539 k-points) on 16 vCPUs (AMD EPYC), summing to 96 s.", "Together these used 2.6 vCPU-hours."]}}